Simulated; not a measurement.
{"formula": "C4H6N2O7SSr", "space_group": "P-1", "property": "band gap under pressure", "method": {"name": "r²SCAN+rVV10, from cells of slightly less and more volume with the shape and atoms relaxed, at 0 K", "program": "dft", "known_error": "In our tests of r²SCAN on nine mostly stiff crystals without moments, the gap's dE/d ln V was on average 1.0 eV from the measured one and its dE/dP 7 meV per GPa, though a soft crystal's error per GPa can be many times that."}, "notes": ["Its molecules, chains or layers are only weakly bound to one another, so the modulus, and any slope per GPa, is rough.", "The remaining notes are on the crystal's structure and ground state.", "The gap in r²SCAN+rVV10 is typically 20 to 30% too narrow, by our tests."], "caution": "Some of these results are doubtful; see the notes after them.", "structure": {"cell": {"a": 7.001, "b": 8.927, "c": 9.056, "alpha": 118.28, "beta": 109.64, "gamma": 93.28}, "sites": [["Sr", "2i", 0.1969, 0.3385, 0.4006], ["C", "2i", 0.0839, 0.8989, 0.2877], ["C", "2i", 0.2287, 0.9931, 0.488], ["C", "2i", 0.2806, 0.7271, 0.5289], ["C", "2i", 0.3258, 0.9194, 0.5929], ["O", "2i", 0.0214, 0.9947, 0.2243], ["O", "2i", 0.0328, 0.605, 0.8583], ["O", "2i", 0.0418, 0.7339, 0.1978], ["O", "2i", 0.1107, 0.66, 0.518], ["O", "2i", 0.2963, 0.1719, 0.1151], ["O", "2i", 0.3777, 0.5443, 0.7644], ["O", "2i", 0.4133, 0.6455, 0.4909], ["N", "2i", 0.2912, 0.1676, 0.5837], ["N", "2i", 0.4609, 0.0392, 0.7632], ["H", "2i", -0.0017, 0.4795, 0.8142], ["H", "2i", 0.0307, 0.6606, 0.9812], ["H", "2i", 0.1805, 0.1144, 0.9906], ["H", "2i", 0.275, 0.5871, 0.8141], ["H", "2i", 0.3574, 0.0786, 0.1213], ["H", "2i", 0.4929, 0.647, 0.8182], ["S", "2i", 0.4596, 0.234, 0.789]], "relaxed_in": "r²SCAN+rVV10", "starting_structure": "a calculated one from the Materials Cloud three-dimensional crystals database, as copied in the data set Massive Atomic Diversity"}, "values": {"gap_slope_with_pressure_meV_per_GPa": 8.9, "gap_slope_with_log_volume_eV": -0.25, "least_direct_gap_slope_with_log_volume_eV": -0.33, "hydrostatic_bulk_modulus_GPa": 27.8}, "ground_state": {"method": "r²SCAN+rVV10", "program": "dft", "energy_above_hull_meV_per_atom": 139, "band_gap_eV": 3.41, "magnetic_order": "none"}, "notes_on_the_results": {"notes": ["With 2% less and more volume (steps of 0.02 in ln V), and the shape and atoms relaxed, the pressure changes by +0.57 and −0.54 GPa, which is a bulk modulus of 27.8 GPa. Each 1% of volume changes a by 0.32%, b by 0.21% and c by 0.12%, and the angles too.", "The r²SCAN+rVV10 gap changes by +6 meV when squeezed and by −4 meV when stretched, so dE/d ln V is −0.25 eV and dE/dP is 8.9 meV per GPa.", "The least direct gap changes by +9 meV when squeezed and by −5 meV when stretched, so its dE/d ln V is −0.33 eV and its dE/dP is 12.0 meV per GPa. The two sides differ, so that slope is rough.", "A slope of under 1 eV in the volume is within the method's error, so even its sign is unsure."]}, "run_times": {"this_property": ["r²SCAN+rVV10 relaxation in a fixed cell, 9 runs (42 atoms, 96 k-points): from 25 s (1 step) to 3.2 min (9 steps) on 16 vCPUs, summing to 12 min.", "r²SCAN+rVV10 single point with band energies, 3 runs (42 atoms): from 16 s (36 k-points, bands at 77 k-points) to 19 s (24 k-points, bands at 81 k-points) on 16 vCPUs (AMD EPYC), summing to 51 s.", "Together these used 3.3 vCPU-hours."]}}